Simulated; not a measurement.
{"step": "WOCl2* → WCl2* + O*", "face": "tetragonal WSi₂(112)", "about": "Part of a network of reactions for the thermal atomic layer deposition of WSi2 on itself. The slab was cut from the crystal at rev-vdW-DF2's lattice (a = 3.226, c = 7.858 Å), and is 8.4 Å thick, with its lowest 57% of atoms held and Si outermost. In rev-vdW-DF2 it had the lowest surface energy of 19 endings of 9 low-index faces that aren't polar, each in its smallest cell, at chemical potentials midway between those of the film's equilibria with its two neighbouring solids. In rev-vdW-DF2's tests of this slab with Cl, CO and an adatom, a finer k-mesh than the energies' moved an energy of adsorption by up to 0.005 eV (0.3%), a wider cell (where the site was the same) by 0.04 eV (2.4%), and more held layers by 0.09 eV (5.5%), where the percentages are of those energies' mean size. Its outer atoms shift off their symmetric places, in patterns that lie within 0.02 eV a cell of one another. The film is taken to be this form of the crystal, though it may grow in another, or be amorphous.", "method": "Plane-wave PAW DFT in our DFT code. rev-vdW-DF2 made the structures and vibrations, from starts that learned potentials proposed, and r²SCAN+rVV10, optB88-vdW and RPBE are single points on those structures. optB88-vdW is close kin to rev-vdW-DF2, so their agreement shows little, and RPBE has no dispersion, so it binds large fragments too weakly. A star marks what is adsorbed. Each fragment is alone in its cell on a clean face, where a film that grows is crowded and rough. Energies are electronic, with no zero-point energy unless they say so. The slab is W24Si60, with its lowest 48 atoms held, in a cell of 1.24 nm² by 25 Å, with a dipole correction. Its k-mesh is 2×2 shifted for structures and 3×3 for energies, which are extrapolated from a Gaussian smearing of 0.2 eV. Each energy had a search for lower electronic states. rev-vdW-DF2's also tested for a magnet, and the other methods have spin only where it found one. Wavenumbers are with the slab held still, so by the reduced mass the stretch of a bond to one of its atoms is too low, by up to about half where that atom is much the lighter. Reactants and products are each at their lowest found, and apart, from runs that aren't among those timed here. Atoms count as bonded within 1.22 times the sum of their covalent radii plus 0.1 Å, and hollows of different stacking aren't told apart.", "search": "The learned potential PET-MAD began 18 scans and 40 guesses with the bonds half made, and refined the lowest, which it also tried at 24 other places. Another learned potential climbed from 32 copies of the lowest tops. DFT tried 4 of the lowest paths, and a lower one may exist. Moves between sites and conformers are taken to be faster than the step. One calculator jumped between all these structures, which is the likely cause of any warning on its trajectory's energy.", "known_errors": ["Against 15 barriers of small molecules on Ru, Rh, Ir and NiAl, derived from measurements (three are those of functionals that match molecular beams, one of them RPBE), the mean absolute error was 0.41 eV (46% of the mean size) in rev-vdW-DF2, 0.50 (55%) in r²SCAN+rVV10, 0.35 (39%) in optB88-vdW and 0.16 (18%) in RPBE. On average rev-vdW-DF2 put the 7 from the gas 0.56 eV (77%) too low, the 5 splittings on the surface 0.29 eV (31%) too low and the 3 recombinations 0.28 eV (22%) too high. In rev-vdW-DF2, 29 differences between them of over 0.2 eV (0.87 on average) were 58% off, and 86% had the right sign. So rev-vdW-DF2 missed our pass mark (0.2 eV and 25%, with differences under 50% off and 85% right in sign). RPBE met it. Trends between faces are barely tested. No measured case had a halogen, a precursor or a large ligand, or was on Mo or a silicide.", "In all 26 whole reactions that were checked against tabulated enthalpies (of metal halides, carbonyls and RuO₄), all four methods put the way from the gaseous precursor to the film too far uphill, by a mean 1.6 to 1.9 eV a molecule (47% to 57% of the mean size). Their spread doesn't show this error, and how it's shared among the steps is unknown.", "A random 162 steps were searched again on PET-MAD alone, about three times as hard and from another seed. In rev-vdW-DF2 its top was over 0.1 eV lower (about 14% of a typical barrier) in 24, and that much higher in 11. Only 10 of the lower ones were converged saddles that lead to the products, and those were at most 0.5 eV lower.", "As a test of the program alone, VASP made r²SCAN+rVV10 single points on the same structures for 1099 steps of smaller fragments without spin. Its barriers differed from our DFT code's by a mean 0.004 eV (0.6% of their mean size), and by at most 0.03."], "outcome": "The top is a saddle that was converged on DFT's forces, with a negative curvature along its mode. DFT relaxations from its two sides gave the structures before and after it. Those could stop at 0.05 eV/Å, so either may be a shelf and no true minimum.", "top_above_the_reactants_eV": {"rev-vdW-DF2": 0.58, "r²SCAN+rVV10": 0.69, "optB88-vdW": 0.6, "RPBE": 0.61, "range": "0.11 eV, 18% of their mean size (0.11 eV without RPBE)"}, "reaction_energy_eV": {"rev-vdW-DF2": -0.58, "r²SCAN+rVV10": -0.64, "optB88-vdW": -0.6, "RPBE": -0.73, "range": "0.15 eV, 24% of their mean size (0.06 eV without RPBE)", "signs": "agree"}, "rates": {"about": "By transition-state theory, at kT/h over the highest in free energy of the top and the two sides, with no tunnelling, diffusion or count of equivalent paths. Where two fragments meet, a constant is per site, and is to be multiplied by both coverages. The adsorbate's atoms vibrate harmonically on a rigid slab, with imaginary modes and those under 50 cm⁻¹ raised to that, which understates the entropy of what is loosely bound.", "°C": [200, 300, 400], "forward": {"rev-vdW-DF2_zero_point_change_to_the_top_eV": -0.02, "rev-vdW-DF2_prefactor_over_the_top_at_300_°C_per_s": "3.8e+12", "log10_rate_constant_per_s": {"rev-vdW-DF2": [6.6, 7.7, 8.4], "r²SCAN+rVV10": [5.5, 6.7, 7.6], "optB88-vdW": [6.4, 7.5, 8.3], "RPBE": [6.3, 7.4, 8.2], "range": [1.1, 1.0, 0.8], "range_without_RPBE": [1.1, 1.0, 0.8]}}, "backward": {"rev-vdW-DF2_zero_point_change_to_the_top_eV": -0.02, "rev-vdW-DF2_prefactor_over_the_top_at_300_°C_per_s": "2.6e+12", "log10_rate_constant_per_s": {"rev-vdW-DF2": [0.3, 2.4, 3.9], "r²SCAN+rVV10": [-1.5, 1.0, 2.7], "optB88-vdW": [-0.1, 2.1, 3.7], "RPBE": [-1.6, 0.8, 2.6], "range": [1.9, 1.6, 1.3], "range_without_RPBE": [1.8, 1.4, 1.2]}}}, "in_rev-vdW-DF2": {"apart": {"WOCl2*": "W to 4 Si and 2 W; Cl to 1 Si; O to 1 Si and 1 W", "WCl2*": "W to 5 Si and 2 W; Cl to 1 Si", "O*": "O to 2 Si"}, "along_the_path": {"before": {"eV_against_the_top_on_the_structures_mesh": -0.21, "parting_W1–O4_Å": 2.06, "bonded": "W to 5 Si and 2 W; Cl to 1 Si (×2); O to 1 Si and 1 W"}, "top": {"eV_against_the_top_on_the_structures_mesh": 0.0, "parting_W1–O4_Å": 2.31, "bonded": "W to 5 Si and 2 W; Cl to 1 Si (×2); O to 2 Si and 1 W"}, "after": {"eV_against_the_top_on_the_structures_mesh": -0.52, "parting_W1–O4_Å": 3.04, "bonded": "W to 5 Si and 2 W; Cl to 1 Si (×2); O to 2 Si and 1 W"}}, "at_the_top": {"bonds_to_the_slab_Å": {"W1–Si(s)": [2.45, 2.52, 2.52, 2.55, 2.64], "W1–W(s)": [3.07, 3.25], "Cl2–Si(s)": [2.31], "Cl3–Si(s)": [2.26], "O4–Si(s)": [1.74, 2.22], "O4–W(s)": [2.21]}, "own_bonds_Å": {"W1–Cl2": 2.55, "W1–Cl3": 2.56, "W1–O4": 2.31}, "bader_charge_e": -2.16, "bader_charges_e": {"W1": 0.51, "Cl2": -0.63, "Cl3": -0.64, "O4": -1.4}, "work_function_eV": {"clean": 4.63, "with_it": 4.7}, "d_band_centre_of_the_bonded_atoms_when_clean_eV": -0.31, "largest_move_of_a_slab_atom_Å": 0.3, "wavenumbers_cm-1": "168i 86 89 104 128 139 150 161 253 275 358 514", "structure_Å": "W1 0.00 0.00 0.61; Cl2 -1.76 0.74 2.30; Cl3 0.75 -1.83 2.23; O4 2.20 0.71 0.47; Si(s) -0.07 0.09 -1.84; W(s) -0.91 2.53 -1.21; W(s) 2.36 -0.70 -1.22; Si(s) 1.41 1.96 -0.45; Si(s) -1.65 -1.56 -0.47; Si(s) -2.30 0.86 0.06; Si(s) 0.81 -2.34 0.03; Si(s) 4.38 0.74 0.08"}}, "doubts": ["Some of these results are doubtful; see the notes after them."], "notes_on_the_results": {"doubts": ["O* moves distant atoms of the slab by up to 0.49 Å, so its energy may include a change of the face itself."]}, "run_times": ["a search for a fragment's poses with the learned potential PET-MAD (88 atoms): 574 s on 16 vCPUs (AMD EPYC).", "a search for a step's saddles with the learned potential PET-MAD (88 atoms): 1,725 s on 16 vCPUs (AMD EPYC).", "rev-vdW-DF2 search for a saddle and its ends in our DFT code, with the learned potential PET-MAD choosing the steps, 2 runs (88 atoms): 429 to 969 s each on 16 vCPUs (AMD EPYC).", "rev-vdW-DF2 relaxation of a slab in our DFT code (84 atoms): 26 s on 16 vCPUs (AMD EPYC).", "rev-vdW-DF2 single point on a slab in our DFT code, with a search for lower electronic states, 3 runs (84 to 88 atoms): 16 to 307 s each on 16 vCPUs (AMD EPYC).", "r²SCAN+rVV10 single point on a slab in our DFT code, with a search for lower electronic states, 2 runs (84 to 88 atoms): 82 to 133 s each on 16 vCPUs (AMD EPYC).", "optB88-vdW single point on a slab in our DFT code, with a search for lower electronic states, 2 runs (84 to 88 atoms): 29 to 34 s each on 16 vCPUs (AMD EPYC).", "RPBE single point on a slab in our DFT code, with a search for lower electronic states, 2 runs (84 to 88 atoms): 19 to 37 s each on 16 vCPUs (AMD EPYC).", "searches for saddles and their ends with a learned potential, and not DFT (88 atoms): 31 s on one shared H100.", "rev-vdW-DF2 force constants of an adsorbate by finite differences in our DFT code (88 atoms): 353 s on 16 vCPUs (AMD EPYC)."]}